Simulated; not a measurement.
{"formula": "Sc6Bi5Te", "space_group": "C2/m", "property": "relaxed structure and formation energy", "method": {"name": "r²SCAN+rVV10", "program": "our DFT code", "known_error": "On compounds with a large volume per atom in our tests, it missed measured formation enthalpies by 0.06 eV per atom and volumes by 1.7% on average. Its competing phases and elements may have used one too. Put on one zero, their energies agreed within 0.13 meV per atom in nine of ten, but about one magnetic run in fifty ended in another state."}, "notes": ["A learned potential took the relaxation's first steps, and DFT finished it. No distortion of lower symmetry was looked for, except any that an order of spins or orbitals brings, so the crystal may be unstable against one.", "The values with spin–orbit coupling rest on a further run, with no atom moved. All the others leave it out. In our tests on six compounds, our DFT code and VASP differed by 0.01 eV per atom on average in the coupling's effect on the formation energy.", "The hull is built from a list of measured and predicted phases of these elements, in the same method. Most of those were relaxed by a learned potential and then loosely by DFT, which in a few left the potential's cell as it was.", "In our tests the cohesive energies of 22 transition metals missed by 0.4 eV per atom on average, and a compound carries its elements' errors in proportion.", "Without spin–orbit coupling, which lowers free atoms of Tl, Pb, Bi and Po, the cohesive energy is too high.", "The states at the Fermi level are averaged over about 0.1 eV.", "A label such as Sc1 counts that element's sites, in the structure's order.", "The formation energy is relative to hcp Sc (ferromagnetic in r²SCAN+rVV10, unlike the real metal; the moments lower it by about 40 meV per atom), rhombohedral Bi and trigonal Te.", "Our list of phases has no other structure of this formula, so none was compared."], "structure": {"cell": {"a": 7.298, "b": 12.656, "c": 7.299, "beta": 109.45}, "sites": [["Sc", "4i", 0.2486, 0, 0.7513], ["Sc", "8j", 0.2488, 0.1675, 0.249], ["Bi", "2a", 0, 0, 0], ["Bi", "4g", 0, 0.3338, 0], ["Bi", "4h", 0, 0.1667, 0.5], ["Te", "2d", 0, 0.5, 0.5]], "relaxed_in": "r²SCAN+rVV10", "before_relaxation": {"source": "a calculated one from the Alexandria database", "space_group": "C2/m", "cell": {"a": 7.361, "b": 12.739, "c": 7.359, "beta": 109.46}, "sites": [["Sc", "4i", 0.2503, 0, 0.7517], ["Sc", "8j", 0.2499, 0.1669, 0.2501], ["Bi", "2a", 0, 0, 0], ["Bi", "4g", 0, 0.333, 0], ["Bi", "4h", 0, 0.1665, 0.5], ["Te", "2d", 0, 0.5, 0.5]]}}, "values": {"formation_energy_eV_per_atom": -0.947, "energy_above_hull_meV_per_atom": 5, "cohesive_energy_eV_per_atom": 4.32, "band_gap_eV": 0.0, "states_at_fermi_level_per_eV_per_atom": 0.26, "unenhanced_sommerfeld_coefficient_mJ_per_K2_per_mol_of_atoms": 0.61, "density_g_per_cm3": 7.53, "volume_Å3_per_atom": 26.49, "magnetic_order": "none", "formation_energy_with_spin_orbit_eV_per_atom": -0.928, "band_gap_with_spin_orbit_eV": 0.0, "states_at_fermi_level_with_spin_orbit_per_eV_per_atom": 0.29, "dimensions_of_bonding": 3, "is_polar": false, "nearest_neighbours_Å": {"Sc–Bi": 2.96, "Sc–Te": 3.0}, "neighbours": {"Sc1": "5 Bi (1 at 2.96 and 4 at 2.98 Å) and 1 Te at 3.00 Å", "Sc2": "5 Bi (1 at 2.97 and 4 at 2.98 Å) and 1 Te at 3.00 Å", "Bi1": "6 Sc (2 at 2.96 and 4 at 2.98 Å) [octahedron]", "Bi2": "6 Sc (2 at 2.97 and 4 at 2.98 Å) [octahedron]", "Bi3": "6 Sc at 2.98 Å [octahedron]", "Te": "6 Sc at 3.00 Å [TeSc₆ octahedron]"}, "lowest_mixture_of_other_formulas": [{"formula": "ScBi", "space_group": "P6_3/mmc", "share_of_atoms": 0.667, "formation_energy_eV_per_atom": -0.864, "structure_is_from": "our own calculations"}, {"formula": "Sc2BiTe", "space_group": "Pbcm", "share_of_atoms": 0.333, "formation_energy_eV_per_atom": -1.129, "structure_is_from": "OQMD"}], "energy_above_that_mixture_meV_per_atom": 5}, "notes_on_the_results": {"notes": ["The relaxed crystal is itself among the listed phases, one from Alexandria.", "No lower state came from starting with parallel spins."]}, "run_times": {"relaxation_and_ground_state": ["The learned potential PET-MAD, first guess at the structure, which DFT may not use (12 atoms): 12 s on 4 vCPUs (AMD EPYC).", "Our DFT code, r²SCAN+rVV10 single point (12 atoms, 3×3×3 k-mesh, spin-polarised): 13 s on 4 vCPUs (AMD EPYC).", "Our DFT code, r²SCAN+rVV10 single point, 4 runs (12 atoms): from 7 s (5×5×5 k-mesh, light settings) to 14 s (288 k-points) on 16 vCPUs (AMD EPYC), summing to 40 s.", "Our DFT code, r²SCAN+rVV10 relaxation (12 atoms, 5×5×5 k-mesh, 4 steps): 15 s on 16 vCPUs (AMD EPYC).", "Our DFT code, r²SCAN+rVV10 single point with band energies (12 atoms, 160 k-points, bands at 241 k-points): 23 s on 16 vCPUs (AMD EPYC).", "Our DFT code, r²SCAN+rVV10 single point with density of states (12 atoms, 4×4×4 k-mesh, 8×8×8 k-mesh for the density of states): 8 s on 16 vCPUs (AMD EPYC).", "Our DFT code, r²SCAN+rVV10+SOC single point with density of states (12 atoms, 4×4×4 k-mesh, 8×8×8 k-mesh for the density of states): 30 s on 16 vCPUs (AMD EPYC).", "Together these used 33 vCPU-minutes."]}}